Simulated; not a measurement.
{"formula": "CeYbSe3", "space_group": "Cmcm", "property": "electric field gradients and quadrupole couplings", "method": {"name": "r²SCAN+rVV10", "program": "dft", "known_error": "In our tests on 74 crystals, none a known magnet or with a U, 83 quadrupole couplings lay typically 10% from the measured ones, but small ones can be far off, and in four salts with nearly degenerate d orbitals Fe's Mössbauer splittings were mostly 1.6 to 3 times too large."}, "notes": ["The gradients are for atoms at rest. Vzz is the tensor's principal value of largest size. A site's number counts its element's sites in the structure's order.", "Spin–orbit coupling is left out, which can move the gradients at and beside Ce and Yb. In our tests it moved some heavy elements' by next to nothing, and Bi's in Bi₂Se₃ by over half.", "The gradients are those of the magnetic state, whose order, uneven filling of the orbitals or slight distortion can give a site a gradient or an asymmetry that the structure's symmetry forbids. Where it makes a site's atoms differ, the largest is given.", "The remaining notes are on the crystal's structure and ground state.", "r²SCAN leaves the 4f electron of trivalent Ce at the Fermi level, which can make an insulator a metal. A partly filled 4f shell has several states in r²SCAN, and a calculation can end in one that is up to 0.1 eV per atom above the lowest. r²SCAN binds trivalent Yb too weakly, by about 0.6 eV for each Yb atom beyond its usual error, and divalent YbCl₂ by 0.4, in our tests against measurement. It also puts Yb's filled 4f levels too high, which narrows the gap of a compound of divalent Yb or closes it.", "r²SCAN+rVV10 can give a metal moments that are too large, or that the real one lacks, and can choose the wrong order."], "caution": "The crystal's structure or ground state is in some doubt; see the notes after the results.", "structure": {"cell": {"a": 4.026, "b": 13.192, "c": 9.843}, "sites": [["Ce", "4c", 0, 0.2508, 0.25], ["Yb", "4a", 0, 0, 0], ["Se", "4c", 0, 0.9083, 0.25], ["Se", "8f", 0, 0.3548, 0.5666]], "relaxed_in": "r²SCAN+rVV10", "starting_structure": "a measured one from the Crystallography Open Database"}, "values": {"sites": {"Ce": {"Vzz_1e21_V_per_m2": null}, "Yb": {"Vzz_1e21_V_per_m2": null}, "Se1": {"Vzz_1e21_V_per_m2": 3.3, "asymmetry": 0.52, "Vzz_axis": "at 65° to its shortest bond (to Yb)"}, "Se2": {"Vzz_1e21_V_per_m2": -2.01, "asymmetry": 0.74, "Vzz_axis": "at 71° to its shortest bond (to Yb)"}}}, "ground_state": {"method": "r²SCAN+rVV10", "program": "dft", "energy_above_hull_meV_per_atom": 11, "magnetic_order": "antiferromagnetic"}, "notes_on_the_results": {"notes": ["In 10²¹ V/m², Vzz comes out as −8.67 (asymmetry 0.62) at Ce and +3.57 (asymmetry 0.70) at Yb. That isn't given as a value, since the f shell may be partly filled, and this calculation can't be relied on for which of its orbitals are filled.", "By Löwdin's projections, Se1's p orbital along the axis of Vzz holds 1.49 electrons, and the two across it 1.54 each on average; Se2's p orbital along the axis of Vzz holds 1.57 electrons, and the two across it 1.53 each on average. These counts move charge from anions to cations, so they compare only between sites with like neighbours, and to about 0.03 electron. In our tests an imbalance of under 0.2 electron followed the gradient poorly.", "The remaining notes are on the crystal's structure and ground state.", "One compound that might be among its lowest competing phases, Ce₄Yb₁₁Se₂₂ (from the Materials Project, space group C2/m, with 37 atoms in its primitive cell), went uncalculated, so the energy above the hull may be too low.", "In its magnetic order, a distortion strains the crystal by up to 0.2% and shifts atoms by up to 0.02 Å, which is averaged out in the structure that is given.", "With an open 4f shell on Yb, the crystal may really have a gap: in our tests r²SCAN left none in NaYbS₂, to which HSE06 gave 2.2 eV.", "A further run with spin–orbit coupling ended with markedly other moments than the ground state's, which may or may not be the coupling's doing."]}, "run_times": {"this_property": ["r²SCAN+rVV10 single point with electric field gradients, with its SCF unconverged, 4 runs (20 atoms, spin-polarised): from 7.5 min (180 k-points) to 33 min (392 k-points) on 16 vCPUs (AMD EPYC), summing to 75 min.", "r²SCAN+rVV10 single point with electric field gradients, 2 runs (20 atoms, spin-polarised): 41 min (180 k-points) and 2.2 h (392 k-points) on 32 vCPUs.", "r²SCAN+rVV10 single point, with its SCF unconverged (20 atoms, 200 k-points, spin-polarised): 9.9 min on 16 vCPUs (AMD EPYC).", "r²SCAN+rVV10 single point (20 atoms, 200 k-points, spin-polarised): 47 min on 32 vCPUs (AMD EPYC).", "Together these used 141 vCPU-hours."]}}